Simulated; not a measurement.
{"title": "Infrared bands before and after a step. Next cycle's ligand exchange, on α-cristobalite SiO₂(101) with 4.9 single silanols per nm²: first ZnMe₂ binds at O–H and loses Me as CH₄; then H₂O replaces the grafted group's Me with OH, releasing CH₄; and in this step Hf(NMe₂)₄ binds at the grafted group's O–H and loses NMe₂ as HNMe₂", "sort": "next cycle's ligand exchange", "process": "Steps of this sort occur in a precursor's half-cycle of atomic layer deposition. These molecules and this surface are one of many combinations that were calculated for comparison, and need not be a working process.", "equation": "Zn–O–H* + Hf(NMe₂)₄ → Zn–O–Hf(NMe₂)₃* + HNMe₂", "notation": "A star marks what is bound to the surface. The atoms before a grafted atom count the surface's hydrogens that its ligands have taken, and it may be bonded to more. Me is methyl and NMe₂ is dimethylamido.", "surface": "α-cristobalite SiO₂(101) with 4.9 single silanols per nm², carrying the product of O–H* + ZnMe₂ → O–ZnMe* + CH₄, and then of O–ZnMe* + H₂O → O–Zn(OH)* + CH₄. Its Zn atom is bonded to one O and one OH of the face's own", "molecules": ["ZnMe₂, dimethylzinc", "H₂O, water", "Hf(NMe₂)₄, tetrakis(dimethylamido)hafnium (TDMAH)", "HNMe₂, dimethylamine"], "series": [{"series": "on α-cristobalite SiO₂(101) with 4.9 single silanols per nm²: first ZnMe₂ binds at O–H and loses Me as CH₄; then H₂O replaces the grafted group's Me with OH, releasing CH₄; and in this step M(NMe₂)₄ binds at the grafted group's O–H and loses NMe₂ as HNMe₂", "what_changes": "the central atom M", "here": "Hf"}, {"series": "on α-cristobalite SiO₂(101) with 4.9 single silanols per nm²: first ZnMe₂ binds at O–H and loses Me as CH₄; then H₂O replaces the grafted group's Me with OH, releasing CH₄; and in this step HfL₄ binds at the grafted group's O–H and loses L as HL", "what_changes": "the ligand L", "here": "NMe₂"}, {"series": "on α-cristobalite SiO₂(101) with 4.9 single silanols per nm², at a grafted M–OH: Hf(NMe₂)₄ binds at O–H and loses NMe₂ as HNMe₂", "what_changes": "the hydroxide or amide that is grafted beneath", "here": "Zn(OH)"}], "method": {"structures": "The slab was cut from the bulk crystal, with two sheets of tetrahedra. Its lowest layers are held at the bulk's places, and their cut bonds are capped with H. Its top was annealed with the learned potential PET-MAD-S 1.6, and r²SCAN+rVV10 then chose among several forms. The cell has r²SCAN+rVV10's own lattice constants. A learned potential (or in a few steps a rule) proposed the step's product, and r²SCAN+rVV10 in our DFT code relaxed it and the surface before the step. Lower forms may exist. The periodic cell is 12.86 by 12.86 Å at 99°, with about 10 Å of vacuum along z. For this record each method relaxed all but the 40 held atoms again, in that same cell, by our quasi-Newton optimiser on VASP's forces, to 0.015 eV/Å unless a doubt says otherwise.", "dft": "Plane-wave PAW DFT in VASP 6.6.1, with a cutoff of 520 eV, the Γ point alone, Gaussian smearing of 0.01 eV, a dipole correction, and no spin unless a note says so. A value is r²SCAN+rVV10's unless it names another method.", "vibrations": "Each method's force constants are from central differences of its forces, at ±0.03 Å, or ±0.015 Å for an H on C, N, O, F or another H. Only the atoms whose positions are listed move: the added and the reacting groups, some other groups whose bond to H the step stretches, shortens or turns, and some of the atoms that hold them. The others are held in place, and atoms that a translation of the slab relates share their constants.", "bands": "A band gathers nearby modes with one assignment, and gives their summed intensity and their mean wavenumber, weighted by the intensities of r²SCAN+rVV10's modes. Another method's modes, and those with every moving H replaced by D, are matched by overlap, and left out where that is poor. Modes under 300 cm⁻¹ aren't given, nor the slab's own, nor most that are dark because like groups move out of phase. A band's coupling is the kinetic energy that the held neighbours would have as free masses, as a share of its own. It's stated from 4%, where the band is less sure, and the band is left out from 8%, or from 30% for a ligand's own motion. Some that are given still lie among the slab's own phonons, and would mix with them.", "assignments": "Our code makes the assignments, by each bond's share of the potential energy and the bends' kinetic energies. Shares are rough for bends, and for bonds in a ring or a bridge, so a name with a share under half is unsure too. “On” lists a group's bonded neighbours, and a dash says nothing of a bond's order. Symmetric and antisymmetric compare a bridge's bonds to like atoms, and otherwise the like bonds of the atom that is named first. A skeletal bend changes the directions of the named atom's bonds to heavy atoms. Its share is scaled down above 1100 cm⁻¹, where such motion is mostly recoil. A group is called hydrogen-bonded if its H points towards a C, N, O or F within 2.2 Å, and weakly so within 2.6 Å. Those limits are 2.3 and 2.9 Å for a heavier chalcogen or halogen, and 1.8 and 2.05 Å for a hydride. A force constant is the Cartesian one between the bond's two atoms, along the bond, and not a valence one.", "intensities": "An intensity is the usual double-harmonic one, per mole of cells, for only the named directions of the field. The normal one is from the slope of the whole cell's dipole, so it includes the slab's screening, and is that for a field in the vacuum. That slope is found from the forces in fields of ±0.1 V/Å in PBEsol, and otherwise from the displacements. The in-plane one sums both directions, from PBEsol's Born charges by perturbation theory, with no dipole correction. These are rough on so few k-points, and what their sum misses zero by is taken off the slab's own heavy atoms. ", "anharmonicity": "“With anharmonicity” is an estimate for stretches of H, which takes each bond as a Morse oscillator whose exponent is from DFT's forces at ±0.06 Å, with one exponent for all of a carbon's H. It's rough for hydrogen-bonded groups."}, "known_errors": ["Against 27 measured bands of groups on oxides and nitrides, mostly as powders or films, r²SCAN+rVV10's wavenumbers (with anharmonicity for stretches of H, and otherwise harmonic) are a median 1.5% off, or 27 cm⁻¹, with 11 too high. 25 are within 6%, and the worst is 9% off. Of 24 differences of 20 cm⁻¹ or more between like bands, 19 have the right sign, and their median error is 60%. 2 more measured bands couldn't be matched with a calculated one. 1 hadn't finished, and couldn't turn the verdict. That missed our marks, which were a median of 2.5%, nine in ten within 6%, four signs in five, and differences to 50%.", "Intensities weren't checked on surfaces. In 21 measured bands of 8 small gases, r²SCAN+rVV10's are a median 18% off, and lie between 0.7 and 1.6 times the measured ones, which are themselves unsure by 10 to 20%.", "The former's intensities of over 10 km/mol changed by a median of under 1% (at most 87%).", "The former's intensities of over 10 km/mol changed by a median 3% (at most 25%).", "Wavenumbers are unscaled, and are for this one structure at rest, with its periodic images moving in phase. Overtones, Fermi resonances, line widths, temperature, other conformers and sites, and coupling to groups that are held are all left out."], "before_the_step": {"moving_atoms": "ZnSi₄H₄O₅", "modes_given": "14 of 42", "bands": [{"assignment": "O–H stretch of OH on Zn", "at": "O113", "modes": 1, "harmonic_per_cm": {"r²SCAN+rVV10": 3827, "rev-vdW-DF2": 3696, "PBEsol": 3726}, "with_anharmonicity_per_cm": 3640, "harmonic_with_D_per_cm": 2786, "bond_Å": {"r²SCAN+rVV10": 0.96, "rev-vdW-DF2": 0.971, "PBEsol": 0.971}, "force_constant_eV_per_Å2": 50.6}, {"assignment": "O–H stretch of weakly hydrogen-bonded OH on Si", "at": "O100", "modes": 1, "harmonic_per_cm": {"r²SCAN+rVV10": 3703, "rev-vdW-DF2": 3548, "PBEsol": 3494}, "with_anharmonicity_per_cm": 3507, "harmonic_with_D_per_cm": 2697, "bond_Å": {"r²SCAN+rVV10": 0.968, "rev-vdW-DF2": 0.98, "PBEsol": 0.985}, "force_constant_eV_per_Å2": 47.3, "hydrogen_bond": "2.37 Å from H to O"}, {"assignment": "O–H stretch of weakly hydrogen-bonded OH on Si and Zn", "at": "O104", "modes": 1, "harmonic_per_cm": {"r²SCAN+rVV10": 3673, "rev-vdW-DF2": 3527, "PBEsol": 3498}, "with_anharmonicity_per_cm": 3475, "harmonic_with_D_per_cm": 2676, "normal_intensity_km_per_mol": {"r²SCAN+rVV10": 1.1, "rev-vdW-DF2": 0.4, "PBEsol": 0.0}, "bond_Å": {"r²SCAN+rVV10": 0.97, "rev-vdW-DF2": 0.982, "PBEsol": 0.985}, "force_constant_eV_per_Å2": 46.6, "hydrogen_bond": "2.44 Å from H to O"}, {"assignment": "O–H stretch of hydrogen-bonded OH on Si", "at": "O105", "modes": 1, "harmonic_per_cm": {"r²SCAN+rVV10": 2988, "rev-vdW-DF2": 2907, "PBEsol": 2626}, "with_anharmonicity_per_cm": 2655, "harmonic_with_D_per_cm": 2187, "bond_Å": {"r²SCAN+rVV10": 1.002, "rev-vdW-DF2": 1.013, "PBEsol": 1.033}, "force_constant_eV_per_Å2": 32.2, "hydrogen_bond": "1.62 Å from H to O"}, {"assignment": "bend of OH on Si", "at": "O105", "modes": 1, "harmonic_per_cm": {"r²SCAN+rVV10": 1152, "rev-vdW-DF2": 1127, "PBEsol": 1187}, "harmonic_with_D_per_cm": 843}, {"assignment": "Si–O stretch of O on Si and Zn", "at": "O98", "share_percent": 78, "mixed_with": "Zn–O stretch of O on Si and Zn (16%)", "modes": 1, "harmonic_per_cm": {"r²SCAN+rVV10": 1080, "rev-vdW-DF2": 1041, "PBEsol": 1055}, "harmonic_with_D_per_cm": 1079, "bond_Å": {"r²SCAN+rVV10": 1.587, "rev-vdW-DF2": 1.6, "PBEsol": 1.596}, "force_constant_eV_per_Å2": 32.7}, {"assignment": "bend of OH on Si and Zn", "at": "O104", "modes": 1, "harmonic_per_cm": {"r²SCAN+rVV10": 1010, "rev-vdW-DF2": 994, "PBEsol": 995}, "harmonic_with_D_per_cm": 783, "normal_intensity_km_per_mol": {"r²SCAN+rVV10": 34, "rev-vdW-DF2": 22, "PBEsol": 26}}, {"assignment": "Si–O stretch of OH on Si", "at": "O105", "modes": 1, "harmonic_per_cm": {"r²SCAN+rVV10": 983, "rev-vdW-DF2": 948, "PBEsol": 971}, "harmonic_with_D_per_cm": 978, "bond_Å": {"r²SCAN+rVV10": 1.609, "rev-vdW-DF2": 1.623, "PBEsol": 1.616}, "force_constant_eV_per_Å2": 29.0}, {"assignment": "bend of OH on Si", "at": "O100", "share_percent": 50, "mixed_with": "Si–O stretch of OH on Si (30%); motion of the slab's own bonds (18%)", "modes": 1, "harmonic_per_cm": {"r²SCAN+rVV10": 979, "rev-vdW-DF2": 967, "PBEsol": 981}}, {"assignment": "torsion of OH on Si", "at": "O105", "share_percent": 80, "modes": 1, "harmonic_per_cm": {"r²SCAN+rVV10": 962, "rev-vdW-DF2": 921, "PBEsol": 1020}, "normal_intensity_km_per_mol": {"r²SCAN+rVV10": 0.4, "rev-vdW-DF2": 0.5, "PBEsol": 30}}, {"assignment": "Si–O stretch of OH on Si", "at": "O100", "share_percent": 66, "mixed_with": "motion of the slab's own bonds (17%); bend of OH on Si (16%)", "modes": 1, "harmonic_per_cm": {"r²SCAN+rVV10": 909, "rev-vdW-DF2": 881, "PBEsol": 894}, "harmonic_with_D_per_cm": 924, "bond_Å": {"r²SCAN+rVV10": 1.628, "rev-vdW-DF2": 1.642, "PBEsol": 1.638}, "force_constant_eV_per_Å2": 26.6}, {"assignment": "Si–O stretch of OH on Si and Zn", "at": "O104", "modes": 1, "harmonic_per_cm": {"r²SCAN+rVV10": 865, "rev-vdW-DF2": 833, "PBEsol": 841}, "harmonic_with_D_per_cm": 860, "normal_intensity_km_per_mol": {"r²SCAN+rVV10": 39, "rev-vdW-DF2": 31, "PBEsol": 31}, "bond_Å": {"r²SCAN+rVV10": 1.658, "rev-vdW-DF2": 1.672, "PBEsol": 1.67}, "force_constant_eV_per_Å2": 21.8}, {"assignment": "bend of OH on Zn", "at": "O113", "modes": 1, "harmonic_per_cm": {"r²SCAN+rVV10": 792, "rev-vdW-DF2": 790, "PBEsol": 784}, "harmonic_with_D_per_cm": 593, "normal_intensity_km_per_mol": {"r²SCAN+rVV10": 22, "rev-vdW-DF2": 21, "PBEsol": 16}}, {"assignment": "Zn–O stretch of OH on Zn", "at": "O113", "share_percent": 52, "mixed_with": "Zn–O stretch of O on Si and Zn (22%); motion of the slab's own bonds (20%)", "coupling_percent": 17, "modes": 1, "harmonic_per_cm": {"r²SCAN+rVV10": 671, "rev-vdW-DF2": 649, "PBEsol": 651}, "harmonic_with_D_per_cm": 659, "normal_intensity_km_per_mol": {"r²SCAN+rVV10": 6.2, "rev-vdW-DF2": 3.6, "PBEsol": 2.3}, "in_plane_intensity_km_per_mol": {"PBEsol": 0.7}, "bond_Å": {"r²SCAN+rVV10": 1.807, "rev-vdW-DF2": 1.813, "PBEsol": 1.808}, "force_constant_eV_per_Å2": 17.8}], "strongest_left_out_for_their_coupling": ["torsion of OH on Si", "bend of OH on Si and Zn", "skeletal bend at Si on four O", "torsion of OH on Zn", "Zn–O stretch of O on Si and Zn", "skeletal bend at Zn on three O"]}, "after_the_step": {"moving_atoms": "HfZnSi₄C₆H₂₁N₃O₅", "modes_given": "71 of 123", "bands": [{"assignment": "O–H stretch of weakly hydrogen-bonded OH on Si and Zn", "at": "O104", "modes": 1, "harmonic_per_cm": {"r²SCAN+rVV10": 3631, "rev-vdW-DF2": 3460, "PBEsol": 3449}, "with_anharmonicity_per_cm": 3427, "harmonic_with_D_per_cm": 2645, "normal_intensity_km_per_mol": {"r²SCAN+rVV10": 2.0, "rev-vdW-DF2": 4.7, "PBEsol": 4.3}, "bond_Å": {"r²SCAN+rVV10": 0.972, "rev-vdW-DF2": 0.985, "PBEsol": 0.987}, "force_constant_eV_per_Å2": 45.5, "hydrogen_bond": "2.32 Å from H to O"}, {"assignment": "O–H stretch of weakly hydrogen-bonded OH on Si", "at": "O100", "modes": 1, "harmonic_per_cm": {"r²SCAN+rVV10": 3627, "rev-vdW-DF2": 3458, "PBEsol": 3379}, "with_anharmonicity_per_cm": 3421, "harmonic_with_D_per_cm": 2642, "bond_Å": {"r²SCAN+rVV10": 0.972, "rev-vdW-DF2": 0.985, "PBEsol": 0.991}, "force_constant_eV_per_Å2": 45.5, "hydrogen_bond": "2.21 Å from H to O"}, {"assignment": "antisymmetric C–H stretch of CH₃ on N", "at": "C125 C127 C134 C136 C143 C145", "modes": 9, "harmonic_per_cm": {"r²SCAN+rVV10": 3029, "rev-vdW-DF2": 2949, "PBEsol": 2961}, "range_per_cm": [2995, 3087], "with_anharmonicity_per_cm": 2898, "harmonic_with_D_per_cm": 2243, "normal_intensity_km_per_mol": {"r²SCAN+rVV10": 65, "rev-vdW-DF2": 57, "PBEsol": 48}, "in_plane_intensity_km_per_mol": {"PBEsol": 150}, "bond_Å": {"r²SCAN+rVV10": 1.097, "rev-vdW-DF2": 1.105, "PBEsol": 1.107}, "force_constant_eV_per_Å2": 28.7}, {"assignment": "antisymmetric C–H stretch of CH₃ on N", "at": "C125 C127 C145", "modes": 3, "harmonic_per_cm": {"r²SCAN+rVV10": 2978, "rev-vdW-DF2": 2891, "PBEsol": 2904}, "range_per_cm": [2975, 2986], "with_anharmonicity_per_cm": 2847, "harmonic_with_D_per_cm": 2206, "normal_intensity_km_per_mol": {"r²SCAN+rVV10": 17, "rev-vdW-DF2": 16, "PBEsol": 10}, "in_plane_intensity_km_per_mol": {"PBEsol": 140}, "bond_Å": {"r²SCAN+rVV10": 1.101, "rev-vdW-DF2": 1.11, "PBEsol": 1.112}, "force_constant_eV_per_Å2": 27.4}, {"assignment": "symmetric C–H stretch of CH₃ on N", "at": "C125 C127 C134 C136 C143 C145", "modes": 6, "harmonic_per_cm": {"r²SCAN+rVV10": 2945, "rev-vdW-DF2": 2866, "PBEsol": 2874}, "range_per_cm": [2929, 2964], "by_field_per_cm": {"normal": 2942, "in_plane": 2947}, "with_anharmonicity_per_cm": 2815, "harmonic_with_D_per_cm": 2114, "normal_intensity_km_per_mol": {"r²SCAN+rVV10": 150, "rev-vdW-DF2": 150, "PBEsol": 140}, "in_plane_intensity_km_per_mol": {"PBEsol": 390}, "bond_Å": {"r²SCAN+rVV10": 1.1, "rev-vdW-DF2": 1.109, "PBEsol": 1.11}, "force_constant_eV_per_Å2": 27.8}, {"assignment": "O–H stretch of hydrogen-bonded OH on Si", "at": "O105", "modes": 1, "harmonic_per_cm": {"r²SCAN+rVV10": 2831, "rev-vdW-DF2": 2723, "PBEsol": 2504}, "harmonic_with_D_per_cm": 2074, "bond_Å": {"r²SCAN+rVV10": 1.011, "rev-vdW-DF2": 1.024, "PBEsol": 1.04}, "force_constant_eV_per_Å2": 28.9, "hydrogen_bond": "1.56 Å from H to O"}, {"assignment": "antisymmetric deformation of CH₃ on N", "at": "C125 C127 C134 C136 C143 C145", "modes": 12, "harmonic_per_cm": {"r²SCAN+rVV10": 1483, "rev-vdW-DF2": 1437, "PBEsol": 1415}, "range_per_cm": [1447, 1509], "by_field_per_cm": {"normal": 1486, "in_plane": 1481}, "harmonic_with_D_per_cm": 1066, "normal_intensity_km_per_mol": {"r²SCAN+rVV10": 27, "rev-vdW-DF2": 25, "PBEsol": 32}, "in_plane_intensity_km_per_mol": {"PBEsol": 77}}, {"assignment": "umbrella of CH₃ on N", "at": "C125 C127 C134 C136 C143 C145", "modes": 6, "harmonic_per_cm": {"r²SCAN+rVV10": 1452, "rev-vdW-DF2": 1411, "PBEsol": 1389}, "range_per_cm": [1426, 1458], "harmonic_with_D_per_cm": 1105, "normal_intensity_km_per_mol": {"r²SCAN+rVV10": 3.0, "rev-vdW-DF2": 3.2, "PBEsol": 1.9}, "in_plane_intensity_km_per_mol": {"PBEsol": 15}}, {"assignment": "rock of CH₃ on N", "at": "C125 C127 C134 C136 C143 C145", "share_percent": 65, "mixed_with": "antisymmetric deformation of CH₃ on N (15%)", "modes": 3, "harmonic_per_cm": {"r²SCAN+rVV10": 1277, "rev-vdW-DF2": 1237, "PBEsol": 1231}, "range_per_cm": [1255, 1282], "normal_intensity_km_per_mol": {"r²SCAN+rVV10": 21, "rev-vdW-DF2": 22, "PBEsol": 24}, "in_plane_intensity_km_per_mol": {"PBEsol": 85}}, {"assignment": "bend of OH on Si", "at": "O105", "modes": 1, "harmonic_per_cm": {"r²SCAN+rVV10": 1182, "rev-vdW-DF2": 1159, "PBEsol": 1187}, "harmonic_with_D_per_cm": 867}, {"assignment": "antisymmetric N–C stretch of CH₃ on N", "at": "C125 C127 C134 C136 C143 C145", "share_percent": 69, "modes": 3, "harmonic_per_cm": {"r²SCAN+rVV10": 1168, "rev-vdW-DF2": 1143, "PBEsol": 1168}, "range_per_cm": [1147, 1177], "by_field_per_cm": {"normal": 1175, "in_plane": 1162}, "bond_Å": {"r²SCAN+rVV10": 1.455, "rev-vdW-DF2": 1.46, "PBEsol": 1.451}, "force_constant_eV_per_Å2": 20.1}, {"assignment": "rock of CH₃ on N", "at": "C125 C127 C134 C136 C143 C145", "mixed_with": "antisymmetric N–C stretch of CH₃ on N (7%)", "modes": 8, "harmonic_per_cm": {"r²SCAN+rVV10": 1126, "rev-vdW-DF2": 1089, "PBEsol": 1079}, "range_per_cm": [1079, 1169], "by_field_per_cm": {"normal": 1086, "in_plane": 1138}, "harmonic_with_D_per_cm": 896}, {"assignment": "Si–O stretch of O on Si and Zn", "at": "O98", "share_percent": 78, "modes": 1, "harmonic_per_cm": {"r²SCAN+rVV10": 1090, "rev-vdW-DF2": 1057, "PBEsol": 1070}, "harmonic_with_D_per_cm": 1088, "bond_Å": {"r²SCAN+rVV10": 1.58, "rev-vdW-DF2": 1.592, "PBEsol": 1.587}, "force_constant_eV_per_Å2": 34.1}, {"assignment": "rock of CH₃ on N", "at": "C134 C136", "share_percent": 43, "mixed_with": "antisymmetric N–C stretch of CH₃ on N (37%)", "modes": 1, "harmonic_per_cm": {"r²SCAN+rVV10": 1064, "rev-vdW-DF2": 1033, "PBEsol": 1031}, "harmonic_with_D_per_cm": 828, "normal_intensity_km_per_mol": {"r²SCAN+rVV10": 0.2, "rev-vdW-DF2": 0.1, "PBEsol": 0.8}}, {"assignment": "bend of OH on Si and Zn", "at": "O104", "modes": 1, "harmonic_per_cm": {"r²SCAN+rVV10": 1054, "rev-vdW-DF2": 1043, "PBEsol": 1045}, "harmonic_with_D_per_cm": 803}, {"assignment": "bend of OH on Si", "at": "O100", "modes": 1, "harmonic_per_cm": {"r²SCAN+rVV10": 1015, "rev-vdW-DF2": 1005, "PBEsol": 1024}, "harmonic_with_D_per_cm": 777}, {"assignment": "Si–O stretch of OH on Si", "at": "O105", "modes": 1, "harmonic_per_cm": {"r²SCAN+rVV10": 994, "rev-vdW-DF2": 960, "PBEsol": 978}, "harmonic_with_D_per_cm": 988, "bond_Å": {"r²SCAN+rVV10": 1.606, "rev-vdW-DF2": 1.62, "PBEsol": 1.615}, "force_constant_eV_per_Å2": 29.4}, {"assignment": "symmetric N–C stretch of CH₃ on N", "at": "C125 C127 C134 C136 C143 C145", "share_percent": 74, "modes": 3, "harmonic_per_cm": {"r²SCAN+rVV10": 962, "rev-vdW-DF2": 937, "PBEsol": 955}, "range_per_cm": [938, 983], "by_field_per_cm": {"normal": 977, "in_plane": 960}, "harmonic_with_D_per_cm": 829, "bond_Å": {"r²SCAN+rVV10": 1.457, "rev-vdW-DF2": 1.462, "PBEsol": 1.454}, "force_constant_eV_per_Å2": 19.9}, {"assignment": "torsion of OH on Si", "at": "O105", "modes": 1, "harmonic_per_cm": {"r²SCAN+rVV10": 944, "rev-vdW-DF2": 917, "PBEsol": 975}, "harmonic_with_D_per_cm": 681}, {"assignment": "Si–O stretch of OH on Si", "at": "O100", "modes": 1, "harmonic_per_cm": {"r²SCAN+rVV10": 916, "rev-vdW-DF2": 883, "PBEsol": 897}, "harmonic_with_D_per_cm": 920, "bond_Å": {"r²SCAN+rVV10": 1.63, "rev-vdW-DF2": 1.644, "PBEsol": 1.639}, "force_constant_eV_per_Å2": 26.2}, {"assignment": "Si–O stretch of OH on Si and Zn", "at": "O104", "modes": 1, "harmonic_per_cm": {"r²SCAN+rVV10": 852, "rev-vdW-DF2": 823, "PBEsol": 827}, "harmonic_with_D_per_cm": 854, "bond_Å": {"r²SCAN+rVV10": 1.665, "rev-vdW-DF2": 1.678, "PBEsol": 1.676}, "force_constant_eV_per_Å2": 20.7}, {"assignment": "Hf–O stretch of O on Hf and Zn", "at": "O113", "share_percent": 75, "mixed_with": "motion of the slab's own bonds (15%)", "coupling_percent": 16, "modes": 1, "harmonic_per_cm": {"r²SCAN+rVV10": 739, "rev-vdW-DF2": 720, "PBEsol": 725}, "harmonic_with_D_per_cm": 740, "bond_Å": {"r²SCAN+rVV10": 1.898, "rev-vdW-DF2": 1.907, "PBEsol": 1.904}, "force_constant_eV_per_Å2": 26.8}, {"assignment": "antisymmetric Hf–N stretch of N on two C and Hf", "at": "N144", "share_percent": 48, "mixed_with": "rock of CH₃ on N (27%); symmetric N–C stretch of CH₃ on N (18%)", "modes": 1, "harmonic_per_cm": {"r²SCAN+rVV10": 542, "rev-vdW-DF2": 527, "PBEsol": 527}, "harmonic_with_D_per_cm": 484, "bond_Å": {"r²SCAN+rVV10": 2.02, "rev-vdW-DF2": 2.031, "PBEsol": 2.02}, "force_constant_eV_per_Å2": 20.1}, {"assignment": "symmetric Hf–N stretch of N on two C and Hf", "at": "N126", "share_percent": 44, "mixed_with": "rock of CH₃ on N (33%); symmetric N–C stretch of CH₃ on N (19%)", "modes": 1, "harmonic_per_cm": {"r²SCAN+rVV10": 536, "rev-vdW-DF2": 521, "PBEsol": 520}, "harmonic_with_D_per_cm": 474, "bond_Å": {"r²SCAN+rVV10": 2.035, "rev-vdW-DF2": 2.044, "PBEsol": 2.035}, "force_constant_eV_per_Å2": 18.7}, {"assignment": "Hf–N stretch of N on two C, Hf and Zn", "at": "N135", "share_percent": 27, "mixed_with": "skeletal bend at N on two C, Hf and Zn (27%); skeletal bend at Zn on N and three O (19%)", "modes": 1, "harmonic_per_cm": {"r²SCAN+rVV10": 495, "rev-vdW-DF2": 480, "PBEsol": 478}, "harmonic_with_D_per_cm": 439, "normal_intensity_km_per_mol": {"r²SCAN+rVV10": 0.0, "rev-vdW-DF2": 0.0, "PBEsol": 0.1}, "bond_Å": {"r²SCAN+rVV10": 2.171, "rev-vdW-DF2": 2.186, "PBEsol": 2.169}, "force_constant_eV_per_Å2": 9.8}, {"assignment": "Zn–O stretch of O on Hf and Zn", "at": "O113", "share_percent": 78, "modes": 1, "harmonic_per_cm": {"r²SCAN+rVV10": 454, "rev-vdW-DF2": 431, "PBEsol": 438}, "harmonic_with_D_per_cm": 447, "bond_Å": {"r²SCAN+rVV10": 1.964, "rev-vdW-DF2": 1.985, "PBEsol": 1.971}, "force_constant_eV_per_Å2": 6.1}, {"assignment": "skeletal bend at N on two C, Hf and Zn", "at": "N135", "share_percent": 21, "mixed_with": "skeletal bend at Hf on three N and O (19%); Zn–N stretch of N on two C, Hf and Zn (18%)", "modes": 1, "harmonic_per_cm": {"r²SCAN+rVV10": 379, "rev-vdW-DF2": 370, "PBEsol": 366}, "harmonic_with_D_per_cm": 347, "in_plane_intensity_km_per_mol": {"PBEsol": 0.3}}], "strongest_left_out_for_their_coupling": ["torsion of OH on Si", "bend of OH on Si and Zn", "Zn–O stretch of O on Si and Zn", "skeletal bend at Si on four O"]}, "difference_spectrum": {"about": "r²SCAN+rVV10's harmonic spectrum of the moving groups alone, after the step less before, for a field along the normal, with Gaussian lines 20 cm⁻¹ wide at half height. These are its largest peaks above 1030 cm⁻¹ that come from the bands given, each as the km/mol of one line of the same height. A band that only shifts makes a loss beside a gain, though one of the two can be too low or too weak to be listed. Gases aren't included. Nor are any groups that were held, whose intensities can change by as much or more, as an adsorbate screens or turns them.", "peaks": [{"per_cm": 3703, "mostly": "O–H stretch of weakly hydrogen-bonded OH on Si"}, {"per_cm": 3627, "mostly": "O–H stretch of weakly hydrogen-bonded OH on Si"}, {"per_cm": 3014, "gain": 31, "mostly": "antisymmetric C–H stretch of CH₃ on N"}, {"per_cm": 2988, "mostly": "O–H stretch of hydrogen-bonded OH on Si"}, {"per_cm": 2940, "mostly": "symmetric C–H stretch of CH₃ on N"}, {"per_cm": 2831, "mostly": "O–H stretch of hydrogen-bonded OH on Si"}, {"per_cm": 1486, "mostly": "antisymmetric deformation of CH₃ on N"}, {"per_cm": 1280, "gain": 21, "mostly": "rock of CH₃ on N"}, {"per_cm": 1178, "mostly": "antisymmetric N–C stretch of CH₃ on N"}, {"per_cm": 1093, "mostly": "Si–O stretch of O on Si and Zn"}, {"per_cm": 1075, "mostly": "Si–O stretch of O on Si and Zn"}, {"per_cm": 1053, "mostly": "bend of OH on Si and Zn"}], "held_groups": "By PBEsol's forces in fields of ±0.1 V/Å, and with each bond as a local mode, the held bonds' stretches' summed normal intensity goes from 26 to 12 km/mol for 4 O–H."}, "notes": ["One torsion of CH₃ on N after the step is left out, for its numerical noise."], "run_times": ["r²SCAN+rVV10 relaxation in VASP, after a rough warm-up in PBEsol, 2 runs (114 to 141 atoms): 1,588 to 1,785 s each on 32 vCPUs (AMD EPYC, Intel Xeon).", "r²SCAN+rVV10 force constants and dipole derivatives by finite differences in VASP, after a rough warm-up in PBEsol, 22 runs (114 to 141 atoms): 1,719 to 14,652 s each on 32 vCPUs (AMD EPYC, Intel Xeon).", "rev-vdW-DF2 relaxation in VASP, after a rough warm-up in PBEsol, 2 runs (114 to 141 atoms): 3,407 to 5,439 s each on 16 vCPUs (AMD EPYC).", "rev-vdW-DF2 force constants and dipole derivatives by finite differences in VASP, after a rough warm-up in PBEsol, 16 runs (114 to 141 atoms): 1,668 to 16,309 s each on 16 vCPUs (AMD EPYC, Intel Xeon).", "PBEsol relaxation in VASP, after a rough warm-up in PBEsol, 2 runs (114 to 141 atoms): 1,449 to 6,984 s each on 16 vCPUs (AMD EPYC).", "PBEsol force constants and dipole derivatives by finite differences in VASP, after a rough warm-up in PBEsol, 16 runs (114 to 141 atoms): 635 to 9,282 s each on 16 vCPUs (AMD EPYC, Intel Xeon).", "PBEsol Born charges by perturbation theory in VASP, after a rough warm-up in PBEsol, 2 runs (114 to 141 atoms): 5,225 to 7,273 s each on 16 vCPUs (AMD EPYC).", "PBEsol forces in two fields along the normal in VASP, after a rough warm-up in PBEsol, 2 runs (114 to 141 atoms): 712 to 774 s each on 16 vCPUs (AMD EPYC, Intel Xeon)."]}